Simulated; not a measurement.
{"formula": "RbLi6(BO3)2F", "space_group": "Pnma", "property": "elastic stiffness", "method": {"name": "r²SCAN, from the stresses under strains of about 1% with the atoms relaxed, at 0 K", "program": "dft", "known_error": "In our tests of r²SCAN on semiconductors and insulators without moments, the bulk modulus was typically 6% from the measured one (167 crystals), and the shear modulus 4%, mostly too high (57)."}, "notes": ["The constants are the independent ones, in Voigt's notation, with x along a and y in the plane of a and b.", "The first three moduli are a polycrystal's, as Hill's means of Reuss's and Voigt's bounds, and they give the sound speeds and the Debye temperature. The hydrostatic bulk modulus is a single crystal's, in the limit of zero pressure. The minimum conductivity is Cahill's estimate of what vibrations alone would carry in the same solid fully disordered, at high temperature, and isn't the crystal's.", "An elastically stable crystal can still have unstable vibrations.", "The remaining notes are on the crystal's structure and ground state.", "The gap in r²SCAN is typically 20 to 30% too narrow, by our tests."], "values": {"bulk_modulus_GPa": 55.5, "shear_modulus_GPa": 29.6, "young_modulus_GPa": 75.4, "poisson_ratio": 0.27, "elastically_stable": true, "elastic_constants_GPa": {"C11": 126, "C12": 20.1, "C13": 44.3, "C22": 81.7, "C23": 27.1, "C33": 127, "C44": 15.1, "C55": 48.6, "C66": 19.4}, "density_g_per_cm3": 2.56, "hydrostatic_bulk_modulus_GPa": 53.4, "bulk_modulus_bounds_GPa": [53.4, 57.6], "shear_modulus_bounds_GPa": [26.3, 32.9], "universal_anisotropy_index": 1.3, "bulk_over_shear_modulus": 1.88, "young_moduli_along_x_y_z_GPa": [109, 74.9, 106], "linear_compressibilities_along_x_y_z_per_TPa": [4.95, 9.67, 4.08], "longitudinal_sound_speed_km_per_s": 6.09, "transverse_sound_speed_km_per_s": 3.4, "mean_sound_speed_km_per_s": 3.78, "debye_temperature_K": 512, "minimum_lattice_thermal_conductivity_W_per_m_K": 1.5}, "structure": {"cell": {"a": 8.427, "b": 15.972, "c": 5.08}, "sites": [["Rb", "4c", 0.1245, 0.25, 0.1127], ["Li", "8d", 0.0729, 0.0579, 0.8636], ["Li", "8d", 0.2001, 0.0372, 0.2981], ["Li", "8d", 0.2135, 0.6391, 0.1176], ["B", "8d", 0.0704, 0.587, 0.5946], ["O", "8d", 0.071, 0.1055, 0.5229], ["O", "8d", 0.0776, 0.5713, 0.8642], ["O", "8d", 0.2096, 0.5773, 0.4518], ["F", "4c", 0.3171, 0.25, 0.5907]], "relaxed_in": "r²SCAN", "starting_structure": "a measured one from the Crystallography Open Database"}, "ground_state": {"method": "r²SCAN", "program": "dft", "energy_above_hull_meV_per_atom": 5, "magnetic_order": "none"}, "run_times": {"this_property": ["r²SCAN relaxation in a fixed cell for the elastic constants, 7 runs (64 atoms, 30 k-points): from 17 s (2 steps) to 55 s (5 steps) on 16 vCPUs, summing to 4.3 min."]}}